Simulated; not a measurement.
{"formula": "MnRhAs6", "space_group": "C2/m", "property": "band gap", "method": {"name": "HSE06, without phonons or spin–orbit coupling", "program": "dft", "known_error": "In our tests HSE06 closed several narrow gaps, of up to 0.3 eV, and an optical one of 0.75 eV. A zero can also be false where the real crystal has a lower symmetry."}, "notes": ["The run keeps the crystal's symmetry, so it could miss a gap that needs orbitals or charges to order.", "The remaining notes are on the crystal's structure and ground state.", "r²SCAN can give a metal moments that are too large, or that the real one lacks, and can choose the wrong order."], "values": {"band_gap_eV": 0.0}, "structure": {"cell": {"a": 12.112, "b": 8.53, "c": 8.537, "beta": 135.14}, "sites": [["Mn", "4e", 0.25, 0.25, 0], ["Rh", "4f", 0.25, 0.25, 0.5], ["As", "4i", 0.1441, 0, 0.2976], ["As", "4i", 0.1459, 0, 0.9978], ["As", "8j", 0.0013, 0.3488, 0.3559], ["As", "8j", 0.1512, 0.3547, 0.1517]], "relaxed_in": "r²SCAN", "starting_structure": "a guess, made by putting other elements into another crystal's structure, and relaxing or resizing it with learned potentials"}, "ground_state": {"method": "r²SCAN", "program": "dft", "energy_above_hull_meV_per_atom": 42, "band_gap_eV": 0.0, "magnetic_order": "antiferromagnetic"}, "run_times": {"this_property": ["HSE06 single point with band energies (16 atoms, 60 k-points, bands at 11 k-points, spin-polarised): 2.5 min on 16 vCPUs (AMD EPYC).", "HSE06 single point (16 atoms, 60 k-points, spin-polarised): 1.7 min on 16 vCPUs (AMD EPYC).", "Together these used 66 vCPU-minutes."]}}